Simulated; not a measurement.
{"formula": "Yb4Mg3H14", "space_group": "P-62m", "property": "Seebeck coefficient against doping and temperature", "of": {"carriers": "electrons"}, "method": {"name": "Boltzmann equation at a constant relaxation time, on r²SCAN's bands with spin–orbit coupling", "program": "The DFT code and BoltzTraP2 26.3.1", "known_error": "In our tests on 18 doped crystals with gaps under 1 eV in r²SCAN, it missed 76 measured coefficients by 24 μV/K in the median, and nine in ten by under 100."}, "notes": ["BoltzTraP2 interpolated the bands from 67 k-points that symmetry leaves distinct, and misses further points near the edges by about 1 meV.", "The undoped values hang on the gap, and the coefficient above all on the assumption that electrons and holes have the same relaxation time.", "Each mass is that of one parabolic band with as many electrons and the same conductivity or Seebeck coefficient. Those are of the electrons alone, and count the undoped crystal's own among them.", "The values without an axis are for grains of all orientations side by side.", "While one sign of carrier conducts, the coefficient depends on how the relaxation time changes with energy, and not on its length. The second set of values has scattering in proportion to the density of states, which in doped crystals missed measurements by more, nearly always falling short, and sometimes had the wrong sign.", "The highest power factor is sought among the dopings of 10¹⁷ to 10²¹ per cm³ that give the coefficient the carriers' own sign, and leave the Fermi level within 0.5 eV of the gap.", "Doping only moves the Fermi level in the static crystal's bands, which is crude at 10²¹ per cm³. Phonon drag and polarons are left out, and whether the crystal can be so doped or so heated isn't calculated.", "The remaining notes are on the crystal's structure and ground state.", "r²SCAN binds trivalent Yb too weakly, by about 0.6 eV for each Yb atom beyond its usual error, and divalent YbCl₂ by 0.4, in our tests against measurement.", "r²SCAN puts ytterbium's filled 4f states too high, so the real gap may be much wider than r²SCAN's.", "With spin–orbit coupling a gap in r²SCAN is usually too narrow, so it needn't be nearer the real one than the gap without."], "caution": "Some of these results are doubtful; see the notes after them.", "values": {"net_doping_per_cm3": [1e+18, 1e+19, 1e+20, 1e+21], "seebeck_coefficient_microvolt_per_K": {"300 K": [-605, -428, -233, -71], "600 K": [-336, -332, -284, -129], "900 K": [-238, -237, -229, -163]}, "seebeck_coefficient_with_scattering_by_density_of_states_microvolt_per_K": {"300 K": [-582, -403, -210, -20], "600 K": [-294, -289, -238, -67], "900 K": [-180, -179, -171, -99]}, "seebeck_coefficient_by_axis_microvolt_per_K": {"a": {"300 K": [-607, -432, -238, -79], "600 K": [-349, -344, -298, -146], "900 K": [-253, -252, -245, -178]}, "c": {"300 K": [-603, -424, -228, -61], "600 K": [-323, -318, -269, -107], "900 K": [-218, -217, -209, -141]}}, "conductivity_over_relaxation_time_1e18_per_ohm_m_s": {"300 K": [0.037, 0.29, 2.9, 27], "600 K": [1.8, 1.9, 3.5, 23], "900 K": [8.4, 8.5, 9.4, 20]}, "conductivity_over_relaxation_time_by_axis_1e18_per_ohm_m_s": {"a": {"300 K": [0.027, 0.21, 2.1, 21], "600 K": [1.4, 1.5, 2.7, 19], "900 K": [7.2, 7.3, 8.0, 18]}, "c": {"300 K": [0.057, 0.45, 4.5, 38], "600 K": [2.6, 2.8, 4.9, 30], "900 K": [11, 11, 12, 25]}}, "undoped_seebeck_coefficient_microvolt_per_K": {"300 K": -664, "600 K": -337, "900 K": -238}, "undoped_seebeck_coefficient_with_scattering_by_density_of_states_microvolt_per_K": {"300 K": -651, "600 K": -295, "900 K": -180}, "undoped_seebeck_coefficient_by_axis_microvolt_per_K": {"a": {"300 K": -660, "600 K": -349, "900 K": -253}, "c": {"300 K": -668, "600 K": -324, "900 K": -218}}, "undoped_conductivity_over_relaxation_time_1e18_per_ohm_m_s": {"300 K": 0.017, "600 K": 1.8, "900 K": 8.4}, "undoped_conductivity_over_relaxation_time_by_axis_1e18_per_ohm_m_s": {"a": {"300 K": 0.012, "600 K": 1.4, "900 K": 7.2}, "c": {"300 K": 0.025, "600 K": 2.6, "900 K": 11}}, "undoped_carriers_of_each_sign_per_cm3": {"300 K": 5.6e+17, "600 K": 7e+19, "900 K": 4.2e+20}, "fermi_level_above_the_conduction_band_bottom_eV": {"300 K": [-0.12, -0.07, 0.0, 0.12], "600 K": [-0.09, -0.08, -0.05, 0.09], "900 K": [-0.03, -0.03, -0.02, 0.06]}, "conductivity_mass_in_electron_masses": {"300 K": [0.96, 0.96, 0.97, 1.1], "600 K": [1.1, 1.1, 1.1, 1.2], "900 K": [1.4, 1.4, 1.4, 1.6]}, "seebeck_mass_in_electron_masses": {"300 K": [2.8, 2.8, 2.7, 2.4], "600 K": [2.6, 2.6, 2.5, 2.5], "900 K": [2.5, 2.5, 2.5, 2.5]}, "highest_power_factor_over_relaxation_time_1e10_W_per_m_K2_s": {"300 K": 18, "600 K": 39, "900 K": 54}, "doping_at_that_power_factor_per_cm3": {"300 K": 3e+20, "600 K": 6e+20, "900 K": 8e+20}, "seebeck_coefficient_at_that_power_factor_microvolt_per_K": {"300 K": -158, "600 K": -163, "900 K": -173}, "gap_of_these_bands_eV": 0.4}, "structure": {"cell": {"a": 6.115, "c": 6.712}, "sites": [["Yb", "2c", "1/3", "2/3", 0], ["Yb", "2e", 0, 0, 0.2339], ["Mg", "3g", 0.4383, 0, 0.5], ["H", "2d", "1/3", "2/3", 0.5], ["H", "3f", 0.7367, 0, 0], ["H", "3g", 0.7739, 0, 0.5], ["H", "6i", 0.382, 0, 0.2163]], "relaxed_in": "r²SCAN", "starting_structure": "a calculated one from the Materials Project"}, "ground_state": {"method": "r²SCAN", "program": "dft", "energy_above_hull_meV_per_atom": 14, "magnetic_order": "none"}, "notes_on_the_results": {"notes": ["The undoped crystal's own electrons and holes change the coefficient by 10 μV/K or more up to 10¹⁸ per cm³ at 300 K, up to 10²⁰ at 600 K and up to 10²⁰ at 900 K, and the second set's often at heavier doping and lower temperature too. Those values hang on the gap, and on giving electrons and holes the same relaxation time. r²SCAN usually makes a gap too narrow. HSE06 gives these bands a gap of 1.83 eV.", "The bands have a gap of 0.40 eV, against a gap of 0.74 eV without spin–orbit coupling. r²SCAN puts empty f bands too low and filled ones too high, so these results would be unreliable if the narrow f bands of Yb lay near a band edge, which this calculation doesn't tell.", "Within 0.3 eV of their bottom, the conduction bands have minima at a point near k = (0.39, 0.22, 0.5) (2 valleys), at H (2 valleys, in one spin–orbit branch, 0.04 eV higher), at M (3 valleys, 0.15 eV higher), at M (3 valleys, 0.23 eV higher) and further off at other points. Here k is in the reciprocal axes of the conventional cell. Valleys with a barrier of under 15 meV between them count as one. Where the coupling parts the spins, a valley that is named for a point may lie beside it."]}, "run_times": {"this_property": ["r²SCAN+SOC single point with band energies, 3 runs (21 atoms, 5×5×5 k-mesh): from 12 s (bands at 3 k-points) to 32 s (bands at 64 k-points) on 16 vCPUs (AMD EPYC), summing to 63 s.", "BoltzTraP2, band interpolation and Boltzmann transport (21 atoms, 42 bands, 67 irreducible k-points): 13 s on 4 vCPUs (Intel Xeon).", "BoltzTraP2, band interpolation and search for valleys (21 atoms, 42 bands, 67 irreducible k-points): 5 s on 4 vCPUs (Intel Xeon).", "Together these used 18 vCPU-minutes."]}}